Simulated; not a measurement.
{"formula": "NaNb3O8", "space_group": "Pmmn", "property": "Bader charges", "method": {"name": "r²SCAN, with Bader's analysis of the density", "program": "our DFT code", "known_error": "In our tests on over 100 crystals, our DFT code's and VASP's mean charges of an element differed by 0.01 e in the median, and by about 0.3 e at most, in perchlorates, where our DFT code's match a calculation with all the electrons."}, "notes": ["Sites are numbered by element in the order of the structure's list, and are given only where an element's atoms differ by 0.05 e or more.", "A Bader charge is not an oxidation state: in a salt it's usually smaller, and in an alloy it also counts how the atoms share the space.", "Our own script averages the atoms' charges, and gives any maximum of the density on a bond between two like atoms of a non-metal or metalloid to those atoms.", "The remaining notes are on the crystal's structure and ground state.", "A real form can lie above another if it is made at high pressure or temperature. DFT can also misrank two forms, as r²SCAN puts rutile above anatase, and hcp Co above bcc.", "In a wide-gap oxide of Ti, V, Nb, Ta, Mo or W, the gap in r²SCAN is typically 0 to 15% below the measured edge of absorption, by our tests."], "structure": {"origin_choice": 2, "cell": {"a": 3.78, "b": 8.802, "c": 10.251}, "sites": [["Na", "2a", 0.25, 0.25, 0.0693], ["Nb", "2b", 0.25, 0.75, 0.4813], ["Nb", "4e", 0.25, 0.0564, 0.7501], ["O", "2a", 0.25, 0.25, 0.577], ["O", "2a", 0.25, 0.25, 0.8441], ["O", "4e", 0.25, 0.578, 0.8758], ["O", "4e", 0.25, 0.5895, 0.3038], ["O", "4e", 0.25, 0.5924, 0.5943]], "relaxed_in": "r²SCAN", "starting_structure": "a calculated one from the Materials Project"}, "values": {"mean_charges_e": {"Na": 0.91, "Nb": 2.83, "O": -1.17}, "charges_of_unlike_sites_e": {"O1": -1.28, "O2": -1.21, "O3": -1.08, "O4": -1.24, "O5": -1.13}, "mean_basin_volumes_Å3": {"Na": 9.6, "Nb": 9.7, "O": 16.3}}, "ground_state": {"method": "r²SCAN", "program": "our DFT code", "energy_above_hull_meV_per_atom": 23, "magnetic_order": "none"}, "notes_on_the_results": {"notes": ["The remaining notes are on the crystal's structure and ground state.", "The crystal lies 23 meV per atom above another structure of this formula, one built by analogy with a form of LiNb₃O₈, in space group P2_1/c."]}, "run_times": {"this_property": ["Our DFT code, r²SCAN single point with Bader charges (24 atoms, 120 k-points): 10 s on 16 vCPUs (AMD EPYC)."]}}